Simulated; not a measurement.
{"material": "amorphous SiO₂/largely crystalline HfO₂ with an oxide layer of 75% Y and 25% Nb", "family": "dipole layers between amorphous silica and largely crystalline hafnia", "design": {"dopant": "Nb", "codopant": "Y", "share": 75}, "added_cations_1e14_per_cm2": {"Nb": 1.81, "Y": 5.44}, "method": "Learned potentials made this structure. NEP89 quenched the two films, and PET-MAD relaxed them, and then, with every mass set to 25 u, melted the middle of the stack at 5000 K, held it at 3200 K for 4.5 ps, cooled it to 1400 K in 9 ps and then to 100 K, and relaxed it. r²SCAN at 500 eV (PAW, Γ point, dipole correction) then relaxed it for up to 12 steps, towards 0.12 eV/Å. Atoms tagged 0 stayed where the potentials put them, and those tagged 2 moved as one body. The undoped stacks' and crystalline oxides' values were calculated beforehand in the DFT code, with the same PAW files. A threshold shift is the vacuum step of a blank, which is the same stack with a layer of HfO₂, less this stack's.", "check_against_measurements": "This method missed its check: for six elements, differences between mean shifts were 0.32 V off, where 0.25 was allowed and predicting no change gives 0.44. That supports a large change's direction, and not its size. The other quantities are unchecked. No measured shift was compared for Nb. Measured with Y alone, in other stacks: −0.14 V for 0.1 nm of its oxide, and −0.22 V for 0.7 nm (Zheng et al., IEEE Transactions on Electron Devices, 2022).", "limits": "There is no silicon channel, gate metal or fixed charge, and the layer was put at the interface by hand. The potentials have no explicit long-range electrostatics. PET-MAD's energies favour large dipoles more than r²SCAN's do, so it probably exaggerates differences between layers. The slab's free faces can set its gap. The melt's height is fixed by an assumed volume for each oxide, which the added thickness mostly repeats.", "note": "This is one small glass. Its step scatters from glass to glass by 0.6 to 1.2 V, depending on the layer, so only the mean of many is a prediction. A state's shares are as the DFT code divides it among the atoms, and another division would give other shares.", "zero_of_the_shifts": "The blank only adds HfO₂ to HfO₂, which should shift nothing, yet its vacuum step lies 0.26 ± 0.05 V from that of the stack with no layer, for an unknown cause. So the zero of these shifts is unsure by about that much, and those from the blank were mostly more negative than the measured ones.", "threshold_shift_of_all_cells_V": {"mean": -0.374, "standard_error": 0.071, "cells": 128, "mean_from_the_stack_with_no_layer": -0.109}, "r2SCAN": {"vacuum_step_hafnia_less_silica_eV": -0.192, "slab_gap_eV": 2.773, "highest_filled_state_shares": {"O": 0.95, "Si": 0.0, "Hf": 0.05, "Nb": 0.0, "Y": 0.0}, "lowest_empty_state_shares": {"O": 0.3, "Si": 0.0, "Hf": 0.03, "Nb": 0.65, "Y": 0.02}, "threshold_shift_V": -1.197, "largest_force_left_eV_per_angstrom": 0.067, "dopants": {"Nb": {"effective_coordination_number": 5.16, "oxygen_bond_angstrom": 1.967, "share_of_its_oxygens_on_Si": 0.09, "share_of_its_oxygens_on_Hf": 0.64}, "Y": {"effective_coordination_number": 5.17, "oxygen_bond_angstrom": 2.249, "share_of_its_oxygens_on_Si": 0.5, "share_of_its_oxygens_on_Hf": 0.46}}, "Si_O_Si_bridges": 42, "oxygens_on_one_Si": 12, "O_O_bonds": 0}, "structure_from_the_learned_potentials": {"cell_angstrom": [10.5, 10.5, 29.0], "elements": "O O O Si O O Si Si O O O O O O Si O O Si Si O O O Si O O Si Si Si Si O O O Si Si O O O O O O O O O Si O Si O O O O O O Si Si Si O Si O Si O Si O O Si O Si Si O O O O O O O Hf O O O Hf O O O Hf O O O O Hf Hf Hf O Hf Hf Hf O Hf Hf O Hf O Hf Hf O O O Hf Hf O O O O O Hf O O O Hf O O O Hf Hf O Hf O Hf Hf O O O O O O O O O Hf O O O O O O O O O O O O O O Nb Nb Y O O O Y O O Y Y Y Y O O", "tags": "0010101110110011100001100000111101010111100011001100110001111111000011002121222112111212221121211121112122122111121222122221211111122211222212121111111111111111111111", "positions_angstrom": [[1.993, 1.491, 8.671], [4.124, 2.274, 7.274], [1.77, 9.164, 12.101], [9.264, 4.665, 5.749], [8.653, 8.744, 9.593], [5.684, 2.677, 5.242], [4.489, 9.936, 9.394], [4.315, 5.04, 12.336], [8.146, 0.692, 10.144], [8.797, 4.752, 7.304], [6.992, 9.334, 11.613], [1.207, 5.684, 9.337], [2.145, 7.383, 7.734], [10.11, 0.345, 8.426], [7.163, 5.284, 10.822], [9.548, 8.581, 11.964], [3.034, 3.618, 9.604], [0.971, 0.713, 7.663], [4.201, 2.12, 5.668], [4.209, 0.537, 5.306], [8.827, 8.846, 5.759], [4.446, 3.747, 13.244], [8.72, 10.241, 8.973], [0.707, 1.694, 6.38], [6.186, 9.282, 5.738], [2.077, 8.446, 6.501], [9.853, 7.606, 6.069], [4.667, 9.713, 6.127], [6.822, 0.448, 11.046], [3.136, 10.482, 10.275], [8.439, 4.428, 11.476], [7.001, 4.799, 9.254], [0.854, 7.152, 8.698], [9.501, 3.312, 10.837], [7.365, 2.613, 7.373], [5.682, 5.108, 11.409], [4.688, 10.034, 7.715], [5.611, 0.477, 9.98], [0.784, 6.732, 12.256], [0.74, 8.15, 9.954], [3.87, 0.022, 12.822], [10.065, 7.369, 7.695], [2.804, 2.816, 5.095], [7.881, 3.848, 8.291], [4.014, 4.507, 16.327], [0.07, 1.521, 13.036], [1.689, 9.894, 7.106], [1.978, 3.761, 7.372], [0.558, 3.936, 11.026], [7.585, 6.843, 11.081], [3.549, 8.567, 5.826], [7.71, 10.076, 7.762], [2.572, 0.077, 11.817], [1.931, 4.615, 10.309], [2.926, 2.761, 8.241], [8.186, 3.61, 5.076], [1.425, 3.113, 5.987], [4.722, 8.485, 10.022], [6.066, 9.344, 15.562], [10.132, 0.23, 13.906], [8.217, 8.34, 11.081], [1.535, 1.259, 12.288], [6.6, 1.374, 12.304], [0.602, 8.145, 11.588], [9.304, 6.249, 5.333], [7.235, 2.443, 5.751], [7.643, 9.903, 6.152], [7.726, 0.898, 5.46], [9.01, 3.157, 9.316], [2.873, 5.109, 11.525], [0.268, 4.088, 5.416], [0.856, 7.983, 5.518], [8.348, 4.855, 23.871], [3.45, 7.037, 18.269], [1.804, 3.103, 23.495], [10.061, 0.889, 20.019], [8.346, 1.356, 23.867], [0.333, 10.104, 22.11], [9.719, 8.353, 22.396], [9.411, 10.017, 17.983], [2.602, 8.221, 15.767], [0.331, 3.105, 22.108], [1.194, 7.57, 16.994], [7.675, 9.166, 15.686], [9.91, 4.889, 20.159], [3.056, 10.11, 21.912], [9.975, 6.392, 18.032], [1.805, 10.104, 23.497], [1.805, 6.602, 23.491], [7.056, 6.603, 23.499], [4.389, 8.183, 20.261], [0.519, 4.673, 18.482], [4.471, 8.355, 22.394], [8.28, 10.254, 19.698], [3.099, 8.356, 23.863], [9.559, 10.154, 15.762], [3.698, 4.864, 18.544], [3.326, 0.281, 18.057], [7.052, 3.103, 23.496], [10.159, 8.102, 15.855], [6.367, 3.308, 20.111], [8.624, 6.459, 19.74], [0.656, 1.354, 23.923], [2.042, 4.793, 14.563], [3.099, 4.853, 23.862], [9.719, 1.354, 22.396], [5.527, 7.744, 18.561], [5.908, 8.357, 23.924], [5.581, 3.102, 22.106], [1.301, 8.636, 18.896], [9.263, 5.133, 14.776], [6.338, 9.7, 18.947], [5.174, 0.891, 18.649], [3.058, 6.605, 21.908], [4.29, 6.487, 13.11], [5.584, 6.605, 22.109], [4.466, 1.353, 22.396], [0.658, 4.856, 23.921], [5.496, 5.741, 18.014], [8.307, 10.104, 21.912], [7.054, 10.104, 23.496], [9.717, 4.854, 22.396], [8.349, 8.354, 23.869], [0.758, 0.058, 18.632], [0.658, 8.351, 23.922], [2.553, 7.42, 20.011], [6.138, 4.324, 16.599], [7.284, 4.971, 19.921], [2.002, 5.534, 19.631], [7.254, 1.532, 19.552], [4.598, 4.554, 20.269], [8.306, 6.604, 21.913], [0.333, 6.603, 22.102], [5.907, 4.854, 23.92], [5.232, 8.496, 16.725], [7.488, 7.316, 18.29], [4.47, 4.853, 22.392], [5.905, 1.353, 23.922], [3.052, 3.099, 21.909], [3.098, 1.355, 23.872], [0.945, 0.067, 16.623], [8.303, 3.107, 21.912], [9.192, 8.385, 20.284], [5.585, 10.105, 22.103], [6.945, 3.139, 15.113], [1.66, 5.665, 16.959], [5.488, 2.976, 18.153], [10.477, 2.83, 14.033], [6.381, 6.014, 15.555], [8.158, 4.366, 17.074], [5.462, 8.583, 14.272], [8.926, 3.354, 15.621], [2.176, 3.633, 15.987], [8.393, 6.744, 16.262], [5.417, 0.351, 15.67], [4.683, 1.549, 20.321], [0.202, 3.496, 16.697], [4.817, 8.455, 12.186], [2.945, 2.071, 15.336], [2.289, 3.427, 18.061], [0.349, 4.988, 13.288], [4.289, 6.741, 15.318], [3.087, 10.404, 15.955], [5.298, 1.928, 13.874], [8.878, 1.522, 16.005], [9.597, 2.013, 11.788]]}, "structure_after_r2SCAN": {"cell_angstrom": [10.5, 10.5, 29.0], "elements": "O O O Si O O Si Si O O O O O O Si O O Si Si O O O Si O O Si Si Si Si O O O Si Si O O O O O O O O O Si O Si O O O O O O Si Si Si O Si O Si O Si O O Si O Si Si O O O O O O O Hf O O O Hf O O O Hf O O O O Hf Hf Hf O Hf Hf Hf O Hf Hf O Hf O Hf Hf O O O Hf Hf O O O O O Hf O O O Hf O O O Hf Hf O Hf O Hf Hf O O O O O O O O O Hf O O O O O O O O O O O O O O Nb Nb Y O O O Y O O Y Y Y Y O O", "tags": "0010101110110011100001100000111101010111100011001100110001111111000011002121222112111212221121211121112122122111121222122221211111122211222212121111111111111111111111", "positions_angstrom": [[1.993, 1.491, 8.671], [4.124, 2.274, 7.274], [1.695, 9.209, 12.058], [9.264, 4.665, 5.749], [8.684, 8.733, 9.563], [5.684, 2.677, 5.242], [4.53, 9.895, 9.385], [4.39, 5.032, 12.325], [8.165, 0.693, 10.113], [8.797, 4.752, 7.304], [7.029, 9.314, 11.546], [1.246, 5.698, 9.34], [2.145, 7.383, 7.734], [10.11, 0.345, 8.426], [7.167, 5.28, 10.776], [9.545, 8.544, 11.958], [3.071, 3.633, 9.588], [0.971, 0.713, 7.663], [4.201, 2.12, 5.668], [4.209, 0.537, 5.306], [8.827, 8.846, 5.759], [4.724, 3.729, 13.14], [8.73, 10.232, 8.96], [0.707, 1.694, 6.38], [6.186, 9.282, 5.738], [2.077, 8.446, 6.501], [9.853, 7.606, 6.069], [4.667, 9.713, 6.127], [6.852, 0.419, 11.013], [3.176, 10.429, 10.231], [8.382, 4.359, 11.436], [6.986, 4.801, 9.213], [0.854, 7.152, 8.698], [9.515, 3.315, 10.81], [7.365, 2.613, 7.373], [5.65, 5.23, 11.283], [4.688, 10.034, 7.715], [5.628, 0.463, 9.97], [0.843, 6.734, 12.175], [0.733, 8.169, 9.924], [3.893, -0.212, 12.816], [10.065, 7.369, 7.695], [2.804, 2.816, 5.095], [7.881, 3.848, 8.291], [4.608, 4.462, 16.155], [0.241, 1.507, 12.876], [1.689, 9.894, 7.106], [1.978, 3.761, 7.372], [0.577, 3.948, 10.978], [7.648, 6.814, 11.029], [3.549, 8.567, 5.826], [7.71, 10.076, 7.762], [2.646, 0.005, 11.781], [1.964, 4.616, 10.294], [2.926, 2.761, 8.241], [8.186, 3.61, 5.076], [1.425, 3.113, 5.987], [4.79, 8.446, 10.002], [6.59, 9.322, 15.367], [10.355, 0.217, 13.746], [8.243, 8.315, 11.043], [1.713, 1.303, 12.159], [6.705, 1.346, 12.271], [0.594, 8.152, 11.557], [9.304, 6.249, 5.333], [7.235, 2.443, 5.751], [7.643, 9.903, 6.152], [7.726, 0.898, 5.46], [9.033, 3.167, 9.284], [2.885, 5.039, 11.578], [0.268, 4.088, 5.416], [0.856, 7.983, 5.518], [9.022, 4.864, 23.666], [4.038, 7.049, 18.075], [2.478, 3.111, 23.29], [10.72, 0.889, 19.801], [9.02, 1.365, 23.661], [1.007, 10.112, 21.904], [10.393, 8.361, 22.191], [10.032, 9.986, 17.803], [3.125, 8.186, 15.615], [1.005, 3.113, 21.902], [1.739, 7.53, 16.855], [8.193, 9.131, 15.502], [10.539, 4.893, 19.976], [3.73, 10.119, 21.706], [10.592, 6.386, 17.849], [2.479, 10.112, 23.292], [2.479, 6.611, 23.286], [7.73, 6.612, 23.294], [5.027, 8.192, 20.063], [1.138, 4.664, 18.32], [5.145, 8.364, 22.188], [8.913, 10.26, 19.502], [3.773, 8.364, 23.658], [10.067, 10.114, 15.647], [4.312, 4.85, 18.413], [3.911, 0.286, 17.846], [7.726, 3.111, 23.29], [10.719, 8.109, 15.701], [7.04, 3.277, 19.929], [9.245, 6.464, 19.551], [1.33, 1.363, 23.718], [2.462, 4.588, 14.417], [3.773, 4.861, 23.656], [10.393, 1.362, 22.19], [6.14, 7.787, 18.386], [6.582, 8.366, 23.718], [6.255, 3.111, 21.9], [1.93, 8.653, 18.695], [9.798, 5.144, 14.728], [6.964, 9.729, 18.726], [5.775, 0.904, 18.411], [3.732, 6.614, 21.702], [4.382, 6.446, 13.145], [6.258, 6.614, 21.904], [5.14, 1.361, 22.19], [1.332, 4.865, 23.716], [6.056, 5.783, 17.821], [8.981, 10.112, 21.707], [7.728, 10.112, 23.29], [10.391, 4.862, 22.191], [9.023, 8.362, 23.664], [1.401, 0.08, 18.405], [1.332, 8.359, 23.717], [3.179, 7.447, 19.825], [6.778, 4.365, 16.498], [7.907, 4.969, 19.722], [2.61, 5.559, 19.45], [7.938, 1.554, 19.298], [5.256, 4.56, 20.08], [8.98, 6.612, 21.708], [1.007, 6.612, 21.896], [6.581, 4.862, 23.715], [5.774, 8.509, 16.563], [8.084, 7.323, 18.13], [5.144, 4.862, 22.186], [6.579, 1.362, 23.717], [3.726, 3.108, 21.703], [3.772, 1.364, 23.666], [1.514, 0.078, 16.378], [8.977, 3.116, 21.706], [9.838, 8.386, 20.085], [6.259, 10.113, 21.898], [7.5, 3.157, 15.005], [2.283, 5.64, 16.763], [6.085, 2.991, 17.972], [10.679, 2.814, 13.867], [6.944, 6.029, 15.39], [8.74, 4.385, 16.986], [5.901, 8.554, 14.121], [9.519, 3.306, 15.557], [2.826, 3.582, 15.879], [8.96, 6.752, 16.078], [5.979, 0.339, 15.508], [5.376, 1.543, 20.111], [0.799, 3.446, 16.556], [4.932, 8.381, 12.175], [3.598, 2.022, 15.209], [2.884, 3.415, 17.939], [0.781, 4.948, 13.206], [4.817, 6.718, 15.336], [3.644, 10.327, 15.711], [5.774, 2.106, 13.977], [9.39, 1.505, 15.988], [9.697, 1.976, 11.69]]}, "run_times": ["melt and quench of 2 cells with the learned potential PET-MAD, 64 runs (166 atoms): 2,129 to 5,341 s each on 4 vCPUs (AMD EPYC, Intel Xeon).", "r²SCAN relaxation, 128 runs (166 atoms): 112 to 781 s each on 16 vCPUs (AMD EPYC, Intel Xeon).", "HSE06 single point, 4 runs (166 atoms): 390 to 720 s each on 16 vCPUs (AMD EPYC, Intel Xeon)."]}